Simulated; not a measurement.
{"formula": "K2FeGe3Se8", "space_group": "P2_1", "property": "relaxed structure and ground state", "method": {"name": "rev-vdW-DF2", "program": "VASP 6.6.1", "in_general": "The crystal is relaxed with density functional theory in VASP, a plane-wave PAW code, using rev-vdW-DF2, a nonlocal van der Waals functional, with spin. DFT starts from a learned potential's guess (PET-MAD or PET-OMat) where that lies near the starting structure, and from the starting structure too where the guess goes far. A few collinear magnetic orders are tried wherever a moment survives, and the relaxation keeps the starting symmetry unless such an order lowers it. All this is at 0 K, for perfectly ordered crystals, without zero-point energy, spin–orbit coupling or a Hubbard U. VASP gives the energies, forces and stresses, and our own optimiser moves the atoms and the cell, with the stress corrected for the finite cutoff.", "caveats": ["This functional's exchange is a GGA's, which makes a magnetic insulator's gap far too narrow, or closes it. In our test rev-vdW-DF2 gave NiCl₂ 1.0 eV, where HSE06 gave 4.2.", "The ground state's runs didn't search the filling of the open d or f shell, so a state of lower energy, perhaps with a gap, may have been missed."]}, "notes": ["This functional's exchange is a GGA's, which makes a magnetic insulator's gap far too narrow, or closes it. In our test rev-vdW-DF2 gave NiCl₂ 1.0 eV, where HSE06 gave 4.2."], "structure": {"cell": {"a": 7.422, "b": 12.193, "c": 17.614, "beta": 96.61}, "sites": [["K", "2a", 0.2216, 0, 0.0801], ["K", "2a", 0.2392, 0.6345, 0.578], ["K", "2a", 0.2524, 0.6809, 0.2058], ["K", "2a", 0.2531, 0.9599, 0.6976], ["Fe", "2a", 0.0085, 0.3208, 0.0895], ["Fe", "2a", 0.4533, 0.8249, 0.3911], ["Ge", "2a", 0.0359, 0.3034, 0.5974], ["Ge", "2a", 0.2476, 0.2703, 0.9263], ["Ge", "2a", 0.268, 0.2471, 0.2651], ["Ge", "2a", 0.268, 0.3676, 0.428], ["Ge", "2a", 0.3079, 0.3931, 0.7693], ["Ge", "2a", 0.4807, 0.8369, 0.8933], ["Se", "2a", 0.0195, 0.9026, 0.5259], ["Se", "2a", 0.0212, 0.1766, 0.1846], ["Se", "2a", 0.041, 0.7314, 0.0353], ["Se", "2a", 0.0459, 0.4569, 0.6875], ["Se", "2a", 0.2212, 0.6891, 0.394], ["Se", "2a", 0.2201, 0.9524, 0.8924], ["Se", "2a", 0.2304, 0.4395, 0.2979], ["Se", "2a", 0.2514, 0.4469, 0.0961], ["Se", "2a", 0.2682, 0.1994, 0.798], ["Se", "2a", 0.2911, 0.4624, 0.8978], ["Se", "2a", 0.294, 0.1758, 0.395], ["Se", "2a", 0.3069, 0.1969, 0.6007], ["Se", "2a", 0.4048, 0.9293, 0.2715], ["Se", "2a", 0.4355, 0.722, 0.7765], ["Se", "2a", 0.4802, 0.9484, 0.5006], ["Se", "2a", 0.5021, 0.1959, 0.0069]], "relaxed_in": "rev-vdW-DF2", "starting_structure": "a calculated one from the Materials Project", "before_relaxation": {"space_group": "P2_1", "cell": {"a": 7.582, "b": 12.625, "c": 17.846, "beta": 95.96}, "sites": [["K", "2a", 0.2229, 0, 0.0796], ["K", "2a", 0.2371, 0.6272, 0.5769], ["K", "2a", 0.2416, 0.6771, 0.2055], ["K", "2a", 0.258, 0.961, 0.6949], ["Fe", "2a", 0.0072, 0.3177, 0.0915], ["Fe", "2a", 0.4475, 0.8212, 0.3933], ["Ge", "2a", 0.0466, 0.2978, 0.5969], ["Ge", "2a", 0.2521, 0.2724, 0.9267], ["Ge", "2a", 0.2663, 0.2475, 0.2649], ["Ge", "2a", 0.2718, 0.3609, 0.4273], ["Ge", "2a", 0.3112, 0.3852, 0.7688], ["Ge", "2a", 0.4876, 0.8374, 0.8935], ["Se", "2a", 0.0084, 0.8927, 0.5247], ["Se", "2a", 0.0278, 0.1772, 0.1863], ["Se", "2a", 0.0289, 0.7333, 0.034], ["Se", "2a", 0.0569, 0.4449, 0.6875], ["Se", "2a", 0.2132, 0.6924, 0.3937], ["Se", "2a", 0.2235, 0.943, 0.8922], ["Se", "2a", 0.2246, 0.4322, 0.2998], ["Se", "2a", 0.2452, 0.4403, 0.0973], ["Se", "2a", 0.2774, 0.1991, 0.8014], ["Se", "2a", 0.2897, 0.4571, 0.894], ["Se", "2a", 0.2993, 0.1762, 0.3925], ["Se", "2a", 0.3161, 0.1976, 0.6], ["Se", "2a", 0.4106, 0.922, 0.2736], ["Se", "2a", 0.4441, 0.7281, 0.7779], ["Se", "2a", 0.4829, 0.9402, 0.5033], ["Se", "2a", 0.4987, 0.2022, 0.0069]]}}, "values": {"volume_Å3_per_atom": 28.27, "density_g_per_cm3": 4.13, "formation_energy_eV_per_atom": -0.504, "band_gap_eV": 0.0, "magnetic_order": "antiferromagnetic", "net_spin_moment_μB_per_formula_unit": 0.0, "largest_atomic_spin_moment_μB": 3.08}, "notes_on_the_results": {"notes": ["Relaxed K₂FeGe₃Se₈: space group P2_1, 56 atoms in the primitive cell, 28.27 Å³ per atom, 4.13 g/cm³", "Neighbours: K1 has 8 Se at 3.30 to 3.90 Å [1 more Se at 4.33 Å]. K2 has 8 Se at 3.30 to 4.07 Å and 1 Ge at 4.06 Å [1 more Se at 4.32 Å]. K3 has 7 Se at 3.28 to 3.86 Å and 1 Fe at 3.85 Å [2 more Se at 4.35 to 4.45 Å]. K4 has 8 Se at 3.38 to 4.03 Å and 1 Ge at 3.96 Å [2 more Se at 4.62 to 4.64 Å]. Fe1 and Fe2 have 4 Se at 2.36 to 2.45 Å [FeSe₄ tetrahedron, angles 95 to 118°]. Ge1, Ge2, Ge3, Ge4, Ge5 and Ge6 have 4 Se at 2.35 to 2.48 Å [GeSe₄ tetrahedron, angles 97 to 117°]. Se1, Se7 and Se9 have 2 Ge at 2.41 to 2.48 Å (83 to 98° apart) and 3 K at 3.37 to 3.86 Å. Se2, Se8 and Se12 have 1 Ge at 2.35 to 2.39 Å, 1 Fe at 2.36 to 2.42 Å (Ge–Se–Fe 97 to 106°) and 1 K at 3.30 to 3.45 Å. Se3 has 1 Ge at 2.37 Å, 1 Fe at 2.44 Å (Ge–Se–Fe 97°) and 3 K (1 at 3.28, 1 at 3.59 and 1 at 3.87 Å). Se4 and Se16 have 2 Ge at 2.41 to 2.45 Å (96 to 98° apart) and 1 K at 3.33 to 3.51 Å. Se5, Se6 and Se13 have 1 Ge at 2.37 to 2.39 Å, 1 Fe at 2.38 to 2.45 Å (Ge–Se–Fe 97 to 101°) and 2 K at 3.30 to 3.59 Å. Se10 and Se14 have 2 Ge at 2.42 to 2.48 Å (83 to 98° apart) and 2 K at 3.43 to 3.90 Å. Se11 has 2 Ge at 2.42 and 2.44 Å (83° apart) and 2 K at 3.48 and 4.07 Å. Se15 has 1 Ge at 2.35 Å, 1 Fe at 2.44 Å (Ge–Se–Fe 99°) and 2 K at 3.47 and 4.03 Å. The shortest Ge–Ge distance is 3.22 Å and Fe–Ge 3.56 Å.", "DFT ends in this structure both from the starting structure and from a learned potential's guess.", "Formation energy: −0.504 eV per atom, from bcc K (space group Im-3m), ferromagnetic bcc Fe (space group Im-3m), Ge (space group Fd-3m) and trigonal Se (space group P3_121).", "Magnetism: undecided, since a doubled cell would be over our limit of 80 atoms, and so spins that are one cell apart couldn't be opposed, as in Fe–Fe pairs at 7.42 Å. The results here are for the lowest order that was found without doubling the cell, which is antiferromagnetic, with no net moment. Spins are opposed in all of the Fe1–Fe1 pairs at 6.86 Å and in all of the Fe2–Fe2 pairs at 7.19 Å. The spins form alternating (110) layers, 2.9 to 3.4 Å apart. The moments within atomic spheres, whose radii are about 0.4 of each atom's shortest bond and so grow with it, are Fe1 ±3.07, Fe2 ±3.08, Se2 ±0.06, Se3 ±0.06, Se5 ±0.06, Se6 ±0.06, Se8 ±0.07, Se12 ±0.07, Se13 ±0.06, Se15 ±0.06 μB. With these spins parallel, the net moment is 4.00 μB per formula unit, which counts the spin outside the spheres too.", "This is the lowest state found from five collinear starts. On the structure relaxed from parallel spins, rougher runs with fewer k-points give the states these energies in meV per Fe, by the share of pairs that are opposed: this order (all of Fe1–Fe1 at 6.86 Å and none of Fe1–Fe2 at 8.46 Å), −7.1; none of Fe1–Fe1 at 6.86 Å and all of Fe1–Fe2 at 8.46 Å, −6.5; all of Fe1–Fe1 at 6.86 Å and all of Fe1–Fe2 at 8.46 Å, −5.0; parallel, 0. With the full k-points, and relaxed only where that promised a gain, this state lies 6.6 meV per Fe below parallel spins. Relaxing this order promised next to no gain, so its structure is the one to which the parallel start relaxed. The list leaves out the state without moments, which lies at +1280.", "Band gap (rev-vdW-DF2): none, or under 0.05 eV, as the valence and conduction bands touch or nearly do. They are at most 0.02 eV apart, and the search goes no further. The density of states at the Fermi level, averaged over about 0.1 eV, is 0.14 per eV per atom."]}, "run_times": {"this_calculation": ["The learned potential PET-OMat, first guess at the structure, which DFT may not use (56 atoms): 21 s on 4 vCPUs (AMD EPYC).", "VASP, rev-vdW-DF2 single point, 11 runs (56 atoms): from 9.7 min (4 k-points, spin-polarised, light settings) to 8.5 h (32 k-points, spin-polarised) on 32 vCPUs, summing to 26 h.", "The learned potential PET-OMat, finite-difference Hessian to precondition DFT's relaxation, 2 runs (56 atoms): 26 to 30 s each on 4 vCPUs (AMD EPYC).", "VASP, rev-vdW-DF2 relaxation, 2 runs (56 atoms, spin-polarised): 2.6 h (6 k-points, 6 steps) and 6.4 h (16 k-points, 7 steps) on 32 vCPUs (AMD EPYC).", "VASP, rev-vdW-DF2 single point with band energies (56 atoms, 36 k-points, bands at 100 k-points, spin-polarised): 7.9 h on 32 vCPUs (AMD EPYC).", "Together these used 1364 vCPU-hours."]}}